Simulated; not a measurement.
{"formula": "Mg3In", "space_group": "Pmmm", "property": "orbital make-up of the electronic states", "method": {"name": "r²SCAN, with Löwdin's projections of the states", "program": "our DFT code", "known_error": "In our tests on 61 crystals, our DFT code and VASP agreed within 0.05 eV on a centre and 1 point on a share nine times in ten, but another choice of orbitals often changes a share by 10 to 60% of itself, and typically moves a centre by 0.1 eV, or by 0.3 for an early metal's d and 0.7 for a metal's p."}, "notes": ["Our DFT code projects the states on free atoms' orbitals, made orthogonal by Löwdin's method, and our own script averages over energy, so counts and shares are approximate.", "A shell's centre is the mean energy of the middle 80% of its filled states, over all its element's atoms, and its marks are the means around their 10% and 90% points. Its count includes its share of the bonds, so a formally empty shell has one too.", "Energies are from the Fermi level, and states are counted down to −17 eV. A shell may have gaps between its marks, so its centre is a mean and needn't be a level. Weight in a distant band can pull a mark far out, and the centre too.", "Densities of states are of both spins, and are converged to about 5%, except beside narrow peaks and in dips. Those at the Fermi level are averaged over about 0.1 eV, so beside a steep edge they take in its tail.", "These states are calculated without spin–orbit coupling, which would split In 5p."], "caution": "Some of these results are doubtful; see the notes after them.", "values": {"filled_shells": {"In 5s": {"electrons_per_atom": 1.6, "centre_eV": -5.46, "lower_mark_eV": -8.0, "upper_mark_eV": -1.6}, "In 5p": {"electrons_per_atom": 3.3, "centre_eV": -2.74, "lower_mark_eV": -5.9, "upper_mark_eV": -0.6}}, "states_at_the_fermi_level_per_eV_per_atom": 0.35, "mean_states_per_eV_per_atom_in_ranges_from_the_fermi_level": {"−1.5 to 0 eV": 0.38, "−0.3 to 0 eV": 0.35, "0 to 0.3 eV": 0.36, "0 to 1.5 eV": 0.39}, "shares_at_the_fermi_level_percent": {"In 5p": 31, "In 5s": 6, "the rest": 63}, "states_at_the_fermi_level_per_eV_per_atom_of_its_element": {"In 5s": 0.09, "In 5p": 0.43}}, "structure": {"cell": {"a": 3.258, "b": 4.421, "c": 6.269}, "sites": [["Mg", "1a", 0, 0, 0], ["Mg", "2t", 0.5, 0.5, 0.2507], ["In", "1c", 0, 0, 0.5]], "relaxed_in": "r²SCAN", "starting_structure": "a calculated one from the Alexandria database"}, "ground_state": {"method": "r²SCAN", "program": "our DFT code", "energy_above_hull_meV_per_atom": 31, "magnetic_order": "none"}, "notes_on_the_results": {"notes": ["Within 1.5 eV of the Fermi level the density of states, per eV and atom and averaged over about 0.1 eV, is highest (0.42) at +1.00 eV. Within 1.5 eV of the Fermi level it is lowest (0.33) at −0.05 eV.", "The rest of the states lies in shells that aren't named, such as most elements' outer s, or in no orbital, as between the atoms. At the Fermi level it is so large that the named shells are a poor description. Most metals' empty p shells aren't projected on, so their neighbours' counts and shares take in part of that weight.", "The remaining notes are on the crystal's structure and ground state.", "The crystal lies 31 meV per atom above another structure of this formula, one from the Materials Project in space group R-3m."]}, "run_times": {"this_property": ["Our DFT code, r²SCAN single point with density of states (4 atoms, 528 k-points, 3,300-point k-mesh for the density of states): 42 s on 4 vCPUs (Intel Xeon)."]}}